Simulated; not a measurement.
{"formula": "Hf5CuPb3", "space_group": "P6_3/mcm", "property": "Bader charges", "method": {"name": "r²SCAN, with Bader's analysis of the density", "program": "our DFT code", "known_error": "In our tests on over 100 crystals, our DFT code's and VASP's mean charges of an element differed by 0.01 e in the median, and by about 0.3 e at most, in perchlorates, where our DFT code's match a calculation with all the electrons."}, "notes": ["Sites are numbered by element in the order of the structure's list, and are given only where an element's atoms differ by 0.05 e or more.", "A Bader charge is not an oxidation state: in a salt it's usually smaller, and in an alloy it also counts how the atoms share the space.", "Our own script averages the atoms' charges, and gives any maximum of the density on a bond between two like atoms of a non-metal or metalloid to those atoms.", "Electrons between the atoms, as in an electride, count as an atom's unless the density has a maximum there.", "The values leave out spin–orbit coupling."], "values": {"mean_charges_e": {"Hf": 1.18, "Cu": -1.37, "Pb": -1.5}, "charges_of_unlike_sites_e": {"Hf1": 0.93, "Hf2": 1.34}, "mean_basin_volumes_Å3": {"Hf": 16.9, "Cu": 18.6, "Pb": 29.1}}, "structure": {"cell": {"a": 8.662, "c": 5.854}, "sites": [["Hf", "4d", "1/3", "2/3", 0], ["Hf", "6g", 0.2554, 0, 0.25], ["Cu", "2b", 0, 0, 0], ["Pb", "6g", 0.6114, 0, 0.25]], "relaxed_in": "r²SCAN", "starting_structure": "a calculated one from the Materials Project"}, "ground_state": {"method": "r²SCAN", "program": "our DFT code", "energy_above_hull_meV_per_atom": 0, "magnetic_order": "none"}, "run_times": {"this_property": ["Our DFT code, r²SCAN single point with Bader charges (18 atoms, 324 k-points): 27 s on 16 vCPUs (AMD EPYC)."]}}